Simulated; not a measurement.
{"formula": "MgIr2Si2", "space_group": "I4/mmm", "property": "Mössbauer parameters", "of": {"nucleus": "193Ir"}, "method": {"name": "r²SCAN", "program": "dft", "known_error": "These runs use's own PAW data, which differ from the ground state's."}, "notes": ["Spin–orbit coupling is left out, which can move the gradients at and beside Ir. In our tests it moved some heavy elements' by next to nothing, and Bi's in Bi₂Se₃ by over half."], "caution": "The crystal's structure or ground state is in some doubt; see the notes after the results.", "values": {"sites": {"Ir": {"isomer_shift_mm_per_s": -0.03, "quadrupole_splitting_mm_per_s": 0.92, "Vzz_1e21_V_per_m2": 5.97, "asymmetry": 0, "Vzz_axis": "along c"}}}, "structure": {"cell": {"a": 4.058, "c": 9.557}, "sites": [["Mg", "2a", 0, 0, 0], ["Ir", "4d", 0, 0.5, 0.25], ["Si", "4e", 0, 0, 0.3786]], "relaxed_in": "r²SCAN", "starting_structure": "a calculated one from the Alexandria database"}, "ground_state": {"method": "r²SCAN", "program": "dft", "energy_above_hull_meV_per_atom": 48, "magnetic_order": "none"}, "notes_on_the_results": {"notes": ["The parameters are for atoms at rest. Velocities are for the γ ray of 73 keV. The splitting has the sign of eQVzz, for the ground level's tabulated quadrupole moment Q of +751 mb (Stone, IAEA, INDC(NDS)-0833, 2021).", "By Löwdin's projections in the DFT code, Ir's d orbitals hold 8.22 electrons, and dxy + dx²−y² − (dxz + dyz)/2 − dz² is −0.24, with z along the axis of Vzz. These counts move charge from anions to cations, so they compare only between sites with like neighbours, and to about 0.03 electron. A positive imbalance makes Vzz more positive, but uneven p orbitals, which aren't counted, often outweigh it.", "The isomer shift is against Ir metal, from the density at the nucleus by a straight line that is fitted to the measured shifts of 7 sites. So few sites make the known error itself unsure, and five of them are complex ions, which we calculated in salts of our own choice.", "The remaining notes are on the crystal's structure and ground state.", "Another structure of this formula, one from Alexandria in space group P4/nmm, lies 21 meV per atom below the crystal."]}, "run_times": {"this_property": ["r²SCAN single point with electric field gradients (5 atoms, 4,800 k-points): 70 s on 4 vCPUs (Intel Xeon).", "r²SCAN single point with electric field gradients on a coarser k-mesh as a check (5 atoms, 3,087 k-points): 23 s on 4 vCPUs (Intel Xeon).", "r²SCAN single point (5 atoms, 1,152 k-points): 6 s on 4 vCPUs (AMD EPYC).", "Together these used 6.6 vCPU-minutes."]}}